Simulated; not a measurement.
{"formula": "CaLa2Cu2O6", "space_group": "I4/mmm", "property": "vacancy", "of": {"defect": "La vacancy", "charge": 0}, "method": {"name": "r²SCAN supercell, relaxed in a fixed cell", "program": "dft", "known_error": "In 25 pure metals the vacancy's energy was 0.3 eV from the measured one on average and up to 1.1 eV off, and five vacancies other than O's in compounds with a gap were 0.2 to 1.1 eV too low; no alloy or metallic compound was checked, and of magnetic compounds only two oxides, whose O vacancies were 0.3 and 0.9 eV too high."}, "notes": ["It is in an antiferromagnetic supercell of 88 atoms that repeats every 10.8 Å.", "In the compound the chemical potential of La is at most its element's, and wherever it is lower, the vacancy costs less by as much.", "Only the neutral defect was calculated, though in a crystal with a gap a charged one may cost less.", "The remaining notes are on the crystal's structure and ground state.", "r²SCAN can choose the wrong magnetic order, or give one to a crystal that really has none."], "caution": "Some of these results are doubtful; see the notes after them.", "values": {"formation_energy_with_its_atom_put_in_its_element_eV": 9.46, "the_same_with_no_atom_moved_eV": 12.44, "element_as": "double hcp La (space group P6_3/mmc)", "change_of_net_moment_muB": null}, "structure": {"cell": {"a": 3.81, "c": 19.348}, "sites": [["Ca", "2a", 0, 0, 0], ["La", "4e", 0, 0, 0.1748], ["Cu", "4e", 0, 0, 0.4195], ["O", "4e", 0, 0, 0.2952], ["O", "8g", 0, 0.5, 0.0819]], "relaxed_in": "r²SCAN", "starting_structure": "a calculated one from the Open Quantum Materials Database"}, "ground_state": {"method": "r²SCAN", "program": "dft", "energy_above_hull_meV_per_atom": 9, "magnetic_order": "antiferromagnetic"}, "notes_on_the_results": {"notes": ["Relaxing moves the nearest atoms: 9 O by 0.14 to 0.34 Å outwards. The only distance that shortens by 0.4 Å or more, to under 3.6 Å, is Cu–O, from 2.40 to 1.96 Å.", "It has a net moment of 1.69 μB. This cell's electrons don't divide between the spins in whole numbers, as a lone defect's would, so its moment is unsure. The crystal's gap in r²SCAN is 0.65 eV, and the vacancy leaves 3.0 holes in the valence band or near it. Further empty levels lie down to about 0.1 eV under the conduction band. Electrons or holes crowd the band of so small a cell, and an estimate of that, 0.18 eV, has been taken off the energy. Even so, the vacancy's energy can lie 0.5 eV from a lone one's.", "Many real oxides, nitrides and halides trap a hole on one or two anions beside a cation's vacancy, and a functional without exact exchange tends to spread it. So such a vacancy's empty levels may lie much deeper in the gap, and nothing here shows that it is a shallow acceptor.", "A learned potential (PET-OMat) gave DFT its first guess. It finds the crystal itself ready to distort, which may be its own error, so it didn't look for other minima, and one may be lower. From the undistorted crystal, DFT reached the same energy. Seven further starting structures for DFT had a new bond between two of the vacancy's anions, or one anion moved into the empty site. Those gave no clearly lower form. Also relaxed: the same site from a starting structure with bonded anions, 1.71 eV higher (its largest move is O's 2.06 Å and its shortest new contact is O–O at 1.47 Å); the same site from a starting structure with bonded anions, 2.51 eV higher (its largest move is O's 2.71 Å and its shortest new contact is O–O at 1.47 Å).", "The remaining notes are on the crystal's structure and ground state.", "Without a U, the gap in r²SCAN of a compound with moments on an open d shell can be several times too narrow."]}, "run_times": {"this_property": ["The learned potential PET-OMat, relaxations of a supercell with a vacancy (87 atoms, 1 defect position): 53 s on 16 vCPUs (AMD EPYC).", "r²SCAN relaxation in a fixed cell, 10 runs (15 k-points, spin-polarised): from 2.7 min (87 atoms, 11 steps) to 12 min (87 atoms, 13 steps) on 16 vCPUs, summing to 66 min.", "r²SCAN single point, 22 runs (spin-polarised): from 14 s (22 atoms, 192 k-points) to 6.2 min (87 atoms, 48 k-points) on 16 vCPUs, summing to 46 min.", "r²SCAN single point (22 atoms, 60 k-points, spin-polarised): 21 s on 4 vCPUs (AMD EPYC).", "Together these used 30 vCPU-hours.", "Its runs, timed or not, include those on the perfect crystal, but not any shared ones behind its element's energy."]}}